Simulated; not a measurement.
{"material": "amorphous Ge₃₉Sb₂₈Te₃₃", "family": "selector and phase-change alloys", "design": {"base": "Te", "second": "Ge", "second_percent": 39, "third": "Sb", "third_percent": 28, "fourth": null, "fourth_percent": 0}, "nominal_atomic_percent": {"Ge": 39.0, "Sb": 28.0, "Te": 33.0}, "method": "A learned potential (a NEP) cooled 6 melts of about 100 atoms (starting temperature 1200 K) at 0.7 K/ps, under 0.3 GPa, and another, PET-MAD, annealed them. r²SCAN+rVV10 then relaxed each glass's atoms and volume at 0 K. The melts were cooled under a load, which was chosen to bring six trial glasses near their measured densities. So fast a quench leaves more disorder than a real glass has, and the composition may really crystallise or unmix. The cells were relaxed in r²SCAN+rVV10 at one k-point, without spin, first by VASP and then more tightly by our DFT code, which moved a cell's atoms by up to 0.59 Å. The density, the neighbours, the spectrum and HSE06's levels are our DFT code's, of the cells as it left them. The moduli, the formation energy and any dielectric constant are VASP's, of the cells as VASP had left them. A cell counts as relaxed if no force is over 0.15 eV/Å. A learned potential proposes how the ions follow a strain or a field, and directions in which it slides are pinned. That can leave one cell's modulus a fifth too high. The moduli are Voigt's averages, an upper bound. Neighbours are counted within 0.4 Å of the sum of their covalent radii but not across four-membered rings, and their means are over the atoms. The mean bond length averages each kind of bond's median. The formation energy is from the elements' crystals and molecules, whose runs had their own cutoff and k-meshes, with no correction. The electrons' responses are plain r²SCAN's. The spectrum is our DFT code's, of independent electrons on a 2×2×2 mesh, with the empty bands raised by HSE06's shift. Tauc's line is fitted where α is 100,000 to 400,000 per cm. The index is at 1550 nm, from that spectrum alone. The index leaves out the defects' absorption, below the Tauc gap or under 0.25 eV in r²SCAN. A nearly gapless cell's index can be a fifth from the others'. The gap between a cell's HSE06 levels is left out where its gap at Γ in r²SCAN+rVV10 is under 0.25 eV, as such a cell may have a lower state with spin. In plain r²SCAN the mean gap of the cells whose HSE06 gaps are given is 0.33 eV at Γ, but 0.07 eV on the spectrum's mesh, so a gap at Γ can overstate a cell's band gap.", "check_against_measurements": {"summary": "Against measurements on chalcogenide films and glasses, this method's mean error, and its root-mean-square error in a change, were: density 3% low and 4% (32 cases, and 1 with no value); Young's modulus 14% low and 20% (32 cases); index 7% high and 11% (18 cases); dielectric constant κ 4% high and 24% (8 cases, and 2 with no value); Tauc gap 22% low and 29% (27 cases). Over amorphous materials of all sorts, they were 1% high and 2% for 50 bond lengths, and 1% high and 13% for 53 coordination numbers. Between like materials the Tauc gap did no better than predicting no change. There were too few cases to judge dielectric constant κ. No formation energy or thermal conductivity was compared. The check didn't have our DFT code's relaxation, spectra and levels, so the errors with those are untested.", "properties": {"density": {"bar": "met", "least_change_taken_as_resolved": "10%"}, "Young's modulus": {"bar": "missed, with an error in a change of 20%, against a bar of 13% and 44% for predicting no change", "least_change_taken_as_resolved": "22%"}, "refractive index": {"bar": "missed, with an error in a change of 11%, against a bar of 3.5% and 22% for predicting no change", "least_change_taken_as_resolved": "13%"}, "mean bond length": {"bar": "missed, with an error in a change of 2.7% among films, against a bar of 2% and 22% for predicting no change", "least_change_taken_as_resolved": "4%"}, "mean coordination number": {"bar": "missed, with an error in a change of 13% (15% among films), against a bar of 10% and 69% for predicting no change", "least_change_taken_as_resolved": "17%"}}, "failed": {"Tauc gap, between like materials": "an error in a change of 29%, against a bar of 9% and 24% for predicting no change"}}, "density_g_per_cm3": {"mean": 5.715, "standard_error": 0.022, "cells": 6}, "youngs_modulus_gpa": null, "refractive_index": {"mean": 5.251, "standard_error": 0.079, "cells": 6}, "tauc_gap_ev": {"mean": 0.297, "standard_error": 0.028, "cells": 6}, "mean_coordination": {"mean": 3.163, "standard_error": 0.024, "cells": 6}, "mean_bond_length_angstrom": {"mean": 2.712, "standard_error": 0.007, "cells": 6}, "formation_energy_ev_per_atom": {"mean": 0.096, "standard_error": 0.003, "cells": 6}, "reuss_lower_bound_on_youngs_modulus_gpa": null, "neighbours": {"Ge": {"Ge": {"number": 1.53, "median_distance_angstrom": 2.489}, "Sb": {"number": 0.889, "median_distance_angstrom": 2.702}, "Te": {"number": 1.363, "median_distance_angstrom": 2.691}}, "Sb": {"Ge": {"number": 1.238, "median_distance_angstrom": 2.702}, "Sb": {"number": 1.167, "median_distance_angstrom": 2.909}, "Te": {"number": 0.857, "median_distance_angstrom": 2.914}}, "Te": {"Ge": {"number": 1.611, "median_distance_angstrom": 2.691}, "Sb": {"number": 0.727, "median_distance_angstrom": 2.914}}}, "spectrum": {"note": "Near and below the gap it includes the defect states that so fast a quench leaves. There one cell's transition can dominate, and so coarse a mesh can exaggerate it. Points that those lowest transitions dominate are left out.", "photon_energy_ev": [0.8, 1.3, 1.8, 2.3, 2.8, 3.3], "epsilon_2": [12.892, 16.685, 19.577, 21.106, 20.54, 18.754]}, "each_cells_hse06_gap_between_levels_at_gamma_ev": [0.451, null, 0.405, 0.585, 0.585, 0.411], "hse06_shift_of_the_spectrum_ev": 0.217, "each_cells_refractive_index": [5.278, 4.853, 5.374, 5.277, 5.405, 5.31], "notes_on_the_results": {"why_null": "Values of youngs_modulus_gpa and reuss_lower_bound_on_youngs_modulus_gpa that aren't known to be sound are left out.", "remarks": ["Cell 1 gave no response to a field. As VASP had left it, its gap in r²SCAN is under 0.25 eV, which is too narrow for a finite field.", "Cell 2 gave no response to a field. As VASP had left it, its gap in r²SCAN is under 0.25 eV, which is too narrow for a finite field.", "Cell 3 gave no response to a field. As VASP had left it, its gap in r²SCAN is under 0.25 eV, which is too narrow for a finite field.", "Cell 4 gave no response to a field. As VASP had left it, its gap in r²SCAN is under 0.25 eV, which is too narrow for a finite field.", "HSE06's highest filled and lowest empty levels at Γ may be a defect's.", "HSE06's shift is how much further apart it puts the six levels on each side of the gap, on average, than r²SCAN does.", "Tauc's line is fitted to the cells' mean r²SCAN spectrum of independent electrons, raised by HSE06's shift, where α is 100,000 to 400,000 cm⁻¹.", "The cells that have a spectrum have a mean density of 5.715 g/cm³.", "These cells' mean spectrum absorbs at the index's wavelength (α is about 100,000 cm⁻¹), so that figure is the real part."]}, "run_times": ["melt and quench on a learned NEP in LAMMPS, and an anneal on PET-MAD-S 1.6, 6 runs (100 atoms): 803 to 1,290 s each on 4 vCPUs (AMD EPYC, Intel Xeon).", "r²SCAN+rVV10 relaxation in our DFT code, 6 runs (100 atoms): 60 to 140 s each on 8 vCPUs (AMD EPYC).", "r²SCAN optical spectrum and HSE06 levels in our DFT code, 6 runs (100 atoms): 111 to 237 s each on 16 vCPUs (AMD EPYC)."]}